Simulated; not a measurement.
{"formula": "Rb3Ce3ThSe8", "space_group": "R-3m", "property": "refractive index and optical absorption", "method": {"name": "r²SCAN+rVV10 by independent particles, moved to HSE06's gap, without excitons, local fields, phonons or spin–orbit coupling", "program": "dft", "known_error": "We have no test on magnets, and in our tests on 54 other crystals with direct gaps over 1.2 eV, it missed the refractive index measured below the gap by 3% on average."}, "notes": ["Spin–orbit coupling, which is left out, splits a partly filled f shell, and may change the gap and this spectrum markedly.", "The onsets share the error of HSE06's gap. We have no test on such magnets, and in our tests on 44 magnetic insulators of 3d metals HSE06 missed the measured gap by 0.7 eV on average.", "Coordinates of k are in the reciprocal axes of the conventional cell.", "The remaining notes are on the crystal's structure and ground state.", "r²SCAN leaves the 4f electron of trivalent Ce at the Fermi level, which can make an insulator a metal. A partly filled 4f shell has several states in r²SCAN, and a calculation can end in one that is up to 0.1 eV per atom above the lowest.", "r²SCAN+rVV10 can choose the wrong magnetic order, or give one to a crystal that really has none."], "caution": "Some of these results are doubtful; see the notes after them.", "structure": {"cell": {"a": 8.718, "c": 23.907}, "sites": [["Rb", "9d", 0.5, 0, 0.5], ["Ce", "9e", 0.5, 0, 0], ["Th", "3a", 0, 0, 0], ["Se", "6c", 0, 0, 0.2662], ["Se", "18h", 0.1631, 0.8369, 0.0659]], "relaxed_in": "r²SCAN+rVV10", "starting_structure": "a calculated one from the Alexandria database"}, "values": {"refractive_index_at_long_wavelengths": 2.05, "electronic_permittivity": 4.19, "refractive_index_at_589_nm": 2.11, "refractive_index_at_589_nm_by_polarisation": {"across c": 2.16, "along c": 2.01}, "birefringence_at_long_wavelengths": 0.127, "birefringence_at_589_nm": 0.148, "abbe_number": 22, "onset_of_direct_absorption_at_1_per_μm_eV": 3.14, "onset_above_band_gap_eV": 0.12, "onset_of_direct_absorption_at_10_per_μm_eV": 4.97, "direct_absorption_at_589_nm_per_μm": 0, "efficiency_of_an_ideal_solar_cell_0.5_μm_thick_by_direct_absorption_percent": 2.4}, "ground_state": {"method": "r²SCAN+rVV10", "program": "dft", "energy_above_hull_meV_per_atom": 22, "magnetic_order": "ferrimagnetic", "kind_of_order_is_decided_in_this_method": false}, "notes_on_the_results": {"notes": ["Every transition is moved up by 2.06 eV, which makes the least direct gap 3.03 eV, as in HSE06. That is also its band gap, to within 0.02 eV.", "The transition across r²SCAN+rVV10's least direct gap, at the zone-boundary point k = (0.5, 0, 0.5), is forbidden or nearly so: its Kane energy 2|p|²/m is under 0.01 eV. The first transition at that point whose mean Kane energy is 1 eV or more lies 2.47 eV higher.", "Some polarisation reaches 1 per μm at 3.05 eV, and at 3.63 eV all of them do, a spread of 0.58 eV. By axis, it is first reached at 3.07 eV across c and 3.63 eV along c. In between, the strongest absorption falls back to 0.69 per μm, at 3.29 eV.", "Up to 10 eV, the mean ε₂, smoothed by 0.1 eV, has peaks of 0.19 at 3.6 eV, 6.5 at 5.7 eV and 7.1 at 8.5 eV.", "Sunlight (AM1.5G) offers 1.8 mA/cm² above the band gap of 3.02 eV, of which a film 500 nm thick on a mirror, with no reflection at its front, absorbs 1.0. With only the radiative loss of a perfect absorber with that gap, a film's efficiency would be 2.4%. That is as uncertain as the absorption near the edge.", "The shift exceeds the gap that it corrects, so the strength of the absorption near the edge is uncertain. Where that absorption is strong, the index is uncertain too, even at long wavelengths. In a magnet one shift for all transitions is crude, and those within an ion's own shell, which colour many such crystals, are missing. r²SCAN+rVV10 misplaces the f levels of Ce, so the transitions from or to them are unreliable.", "The order of its spins splits polarisations that the given structure makes alike, so the spread of the onsets is unsure, and the birefringence may owe something to that order.", "The remaining notes are on the crystal's structure and ground state.", "The magnetic order is undecided, since the lowest states are too close to rank with confidence.", "Beside the open 4f shell of trivalent Ce, the gap in r²SCAN+rVV10 usually opens at the 4f levels, and one of this size was typically a third of HSE06's in our tests."]}, "run_times": {"this_property": ["HSE06 single point with band energies (15 atoms, 16 k-points, bands at 3 k-points, spin-polarised): 12 min on 16 vCPUs (Intel Xeon).", "HSE06 single point with band energies (15 atoms, 16 k-points, bands at 3 k-points, spin-polarised): 11 min on 32 vCPUs (Intel Xeon).", "PBEsol+U single point, with its SCF unconverged (15 atoms, 9 k-points, spin-polarised): 8.2 min on 4 vCPUs (Intel Xeon).", "PBEsol+U single point, 2 runs (15 atoms, 9 k-points, spin-polarised): 41 s to 14 min each on 4 vCPUs (Intel Xeon).", "PBEsol+U search for the lowest filling of the orbitals (15 atoms, 9 k-points, spin-polarised, light settings): 2.2 min on 4 vCPUs (Intel Xeon).", "r²SCAN+rVV10 single point with independent-particle optics, 2 runs (15 atoms, 108 k-points, spin-polarised): 4.5 min (1 k-point for the optics, 74 empty bands) and 62 min (138 empty bands, k·p interpolation between the k-points) on 16 vCPUs (Intel Xeon).", "Together these used 28 vCPU-hours."]}}